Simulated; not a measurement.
{"formula": "Fe3Co", "space_group": "Fm-3m", "property": "phonon-limited electrical resistivity", "method": {"name": "Harmonic phonons and their coupling to each spin's electrons by linear response in PBEsol, without spin–orbit coupling, and then the Boltzmann equation with the spins held in the ground state's order, whose result our own script scales to the converged plasma energies", "program": "dft", "known_error": "It leaves out magnons and disorder of the spins, and in our tests it gave 0.24 to 0.79 times the measured resistivities of seven magnets that are ordered at 300 K, and Fe's current a polarisation of 21%, against 77% measured in a film (arXiv:2412.20531)."}, "notes": ["The resistivity is the ordered model's. Scattering by disorder is left out, and can far outweigh the phonons', so the disordered alloy's may be many times higher.", "The mesh of phonons stands for a supercell 12 Å wide.", "The current is shared between the spins by Ziman's formula, as if only phonons scattered, and no collision flipped a spin.", "Magnons and disorder of the spins are left out. They add to the resistivity and mix the two spins' currents, the more so the nearer the ordering temperature is, which isn't calculated here.", "A magnet's phonons are interpolated plainly, with no correction from the mesh for the Fermi surface, which can put λ a fifth or more off.", "These numbers are for spins that are held in order, which can itself make directions differ. If the real crystal orders only below 300 K, or not at all, then at 300 K its current isn't polarised, and any disordered moments may scatter more than the phonons do.", "It's in PBEsol since the DFT code's linear response in r²SCAN doesn't take magnets.", "The remaining notes are on the crystal's structure and ground state.", "r²SCAN puts the magnetic metals Cr, Fe and Co too low in energy beside many of their compounds, so one that has been made can seem unstable, most of all where that element is among its competing phases.", "r²SCAN can give a metal moments that are too large, or that the real one lacks, and can choose the wrong order."], "caution": "Some of these results are doubtful; see the notes after them.", "values": {"resistivity_300K_microohm_cm": 5.7, "current_weighted_mean_free_path_300K_nm": 23, "currents_spin_polarisation_towards_the_majority_percent": 75, "carriers_by_spin": {"majority": {"plasma_energy_eV": 4.4, "states_at_fermi_level_per_eV_per_atom": 0.4, "electron_phonon_coupling_lambda": 0.11, "transport_electron_phonon_coupling": 0.12}, "minority": {"plasma_energy_eV": 2.6, "states_at_fermi_level_per_eV_per_atom": 0.47, "electron_phonon_coupling_lambda": 0.29, "transport_electron_phonon_coupling": 0.31}}}, "structure": {"cell": {"a": 5.676}, "sites": [["Fe", "4a", 0, 0, 0], ["Fe", "8c", 0.25, 0.25, 0.25], ["Co", "4b", 0.5, 0.5, 0.5]], "relaxed_in": "r²SCAN", "starting_structure": "an ordered model of a disordered alloy, made by putting other elements into a structure from the Materials Project or the Crystallography Open Database and relaxing it with the learned potential PET-OMat"}, "ground_state": {"method": "r²SCAN", "program": "dft", "energy_above_hull_meV_per_atom": 17, "magnetic_order": "ferromagnetic"}, "notes_on_the_results": {"notes": ["The values aren't for the structure given, but for the one to which it relaxes again in PBEsol, where its volume is 3.8% smaller. The moments within its atoms' spheres are 11% smaller than the ground state's, and its net moment is 9.06 μB per formula unit, against the ground state's 9.73.", "Any mean free path isn't scaled to the converged plasma energies, and its convergence wasn't checked. With an eighth of the points on the mesh for the Fermi surface, the resistivity differs by 21%. For a spin that carries much of the current, the density of states on the mesh for the Fermi surface is 8% below the converged one, so λ is probably about as much too low. The phonons' own mesh wasn't refined. The phonons were calculated directly at none of the wavevectors that would double the primitive cell, so an instability there could be missed.", "The remaining notes are on the crystal's structure and ground state.", "Another structure of this formula, one from the Materials Project in space group P4/mmm, lies 11 meV per atom below the crystal."]}, "run_times": {"this_property": ["PBEsol single point (4 atoms, 6×6×6 k-mesh, spin-polarised): 6 s on 4 vCPUs (Intel Xeon).", "PBEsol relaxation, 2 runs (4 atoms, spin-polarised): 9 s (9×9×9 k-mesh, 6 steps) and 18 s (17×17×17 k-mesh, 7 steps) on 4 vCPUs.", "PBEsol DFPT electron–phonon coupling with its ground state and Boltzmann resistivity (4 atoms, 9×9×9 k-mesh, 3×3×3 q-mesh, 24×24×24 fine k- and q-mesh, spin-polarised): 8.3 min on 16 vCPUs (AMD EPYC).", "Together these used 2.3 vCPU-hours."]}}